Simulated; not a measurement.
{"formula": "ZnIn5", "space_group": "C2/m", "property": "optical response and colour of a metal", "method": {"name": "r²SCAN", "program": "dft", "known_error": "In our tests on 21 metals, its reflectance near 633 nm missed the measured one by 4 percentage points in the median, but by 19 to 28 in copper, TiN and AuAl₂, and in an earlier test by 38 in VN."}, "notes": ["The spectrum is that of independent particles, without local fields or spin–orbit coupling. The free electrons' damping isn't calculated, but taken as 0.1 eV. The transitions between bands are smeared by 0.1 eV, and their lifetimes, which would smooth peaks and dips, are left out.", "A reflectance is a flat surface's at normal incidence, and the colour is that of its mirror reflection in daylight. They and ε are means over polarisations. The film is free-standing and has that mean ε, and the sunlight is AM1.5G. The sphere is far smaller than the wavelength, and a value for a range is a mean over photon energy.", "The lowest plasmon is taken as the first energy at which ε₁ rises through zero with an ε₂ under 2, or under 5 if that zero is sharp. The strongest peak of energy loss can lie far higher. Over 8 eV ε₁ often grazes zero, so the plasmon can be many eV wide, and another zero could have counted. Its energy hasn't been tested against measurement."], "values": {"unscreened_plasma_energy_of_free_electrons_eV": 9.85, "least_unscreened_plasma_energy_over_polarisations_eV": 9.08, "polarisation_of_plasmon_and_onset": "in the direction in which the crystal conducts best", "lowest_plasmon_eV": 11.14, "interband_onset_eV": null, "reflectance_percent": {"450 nm": 91, "550 nm": 91, "633 nm": 90, "650 nm": 90}, "permittivity_at_633_nm": {"ε1": -43, "ε2": 17}, "interband_ε2": {"0.5 eV": 109, "0.75 eV": 57, "1 eV": 45, "1.25 eV": 31, "1.5 eV": 23, "2 eV": 14, "3 eV": 3.8, "5 eV": 0.81}, "plasmonic_quality_−ε1/ε2_at_633_nm": 2.6, "colour_CIELAB": {"L*": 96, "a*": 0, "b*": 0, "C*": 0}, "sunlight_absorbed_by_an_opaque_piece_percent": 9, "daylight_through_a_10_nm_film_percent": 14, "width_of_hyperbolic_range_eV": 0.0, "absorption_of_a_small_sphere_in_water_um2_per_um3": {"400 to 700 nm": 3.2, "700 to 1350 nm": 0.99}, "mean_interband_ε2_from_800_to_2500_nm": 46}, "structure": {"cell": {"a": 13.317, "b": 3.23, "c": 7.043, "beta": 104.21}, "sites": [["Zn", "2a", 0, 0, 0], ["In", "2c", 0, 0, 0.5], ["In", "4i", 0.3322, 0, 0.6818], ["In", "4i", 0.3485, 0, 0.1468]], "relaxed_in": "r²SCAN", "starting_structure": "a calculated one from the Alexandria database"}, "ground_state": {"method": "r²SCAN", "program": "dft", "energy_above_hull_meV_per_atom": 78, "magnetic_order": "none"}, "notes_on_the_results": {"notes": ["The free electrons' plasma energy is 9.85 eV (10.8 along b, 9.6 at 31° from c and 9.1 at 17° from a). The plasmon is given for light polarised in the direction in which the crystal conducts best. With the transitions between bands, the lowest plasmon lies at 11.14 eV, where that polarisation's ε₁ rises through zero and ε₂, with the free electrons' part, is 0.11.", "For light polarised in the direction in which the crystal conducts best, the ε₂ of the transitions between bands is already over 1 at 0.3 eV, the lowest energy that is looked at, so no onset is given. But it falls under 1 higher up. Counting only energies below 5 eV, it stays there longest from 3.65 eV, and that stretch lasts up to 20 eV, as far as is looked. A clear window, in which it stays under 1 just above the plasmon, is looked for only where the plasmon lies under 5 eV.", "At 633 nm, by axis, ε is −46 + 7.5i along b, −44 + 18i at 36° from a and −38 + 24i at 50° from c. Depending on the polarisation, the reflectance runs from 85 to 96%, a contrast of 10 points by the unrounded values.", "The absorption of a small sphere of it in water has no strong, clear peak between 0.5 and 5 eV, but rises to 69 μm² per μm³ by 5 eV. The sphere's plasmon needs ε₁ near −3.5 and a small ε₂."]}, "run_times": {"this_property": ["r²SCAN single point with independent-particle optics (6 atoms, 450 k-points, 225-point k-mesh for the optics, 83 bands, k·p interpolation between the k-points): 2.6 min on 4 vCPUs (AMD EPYC)."]}}